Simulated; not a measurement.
{"formula": "In6TeO12", "space_group": "R-3", "property": "point defect", "of": {"defect": "Gd on In's site"}, "method": {"name": "HSE06 supercell at one k-point, with the atoms held where r²SCAN left them after a search in PBEsol, and corrected for its size, with the 4f electrons of Gd held in the core, as many as Gd³⁺ has", "program": "VASP 6.6.1, with our DFT code for the band gap and the permittivities, and pydefect 0.10.1 for the correction", "known_error": "This sort of defect wasn't checked systematically, but donors' levels deeper than 0.1 eV were 0.3 eV from measured ones on average, and anion vacancies' 0.5 eV; any level at which the 4f shell of Gd gains or loses an electron is missing, and so is any charge that needs one; it binds localised holes less deeply than our study in r²SCAN, by up to 2 eV in the widest gaps."}, "notes": ["Charges from +2 to −2 were calculated, in a supercell of 76 atoms whose images lie 9.5 Å apart. There, at one mean-value k-point, away from Γ, VASP relaxed 16 defect structures with PBEsol, and then, with r²SCAN, the best at each charge that the defect held. A relaxation stops, often at its first step in the second functional, once it is predicted to gain under 4 meV more in the first or 8 meV in the second, and that gain is counted. One that runs out of steps may have up to 50 meV left. The size correction (after Kumagai and Oba) uses a static permittivity of 14.0 to 15.0 by axis.", "VASP then ran HSE06 on three of the defect's structures and on the perfect cell, with the atoms held. Those are the states that were stable in r²SCAN or might become so, and the hybrid hasn't tested any other charge. The valence-band top is the perfect cell's highest level, moved by r²SCAN's step from its k-point to the true top, and the gap of 2.9 eV is HSE06's by our DFT code. These values leave out spin–orbit coupling, which hardly changes the ground state's gap.", "An electron that might trap itself beside it wasn't sought. This Gd has no valence electron left to give once the defect's charge is 0, so at +2 the further holes are on the host's atoms. Only the nearest neighbours are listed, so longer bonds may be left out.", "The remaining notes are on the crystal's structure and ground state.", "The gap of an oxide of Zn, Cd, In or tetravalent Sn in r²SCAN is often half the real one."], "caution": "Some of these results are doubtful; see the notes after them.", "structure": {"cell": {"a": 9.479, "c": 9.016}, "sites": [["In", "18f", 0.0361, 0.2507, 0.6447], ["Te", "3a", 0, 0, 0], ["O", "18f", 0.0221, 0.2207, 0.3962], ["O", "18f", 0.0272, 0.1839, 0.8842]], "relaxed_in": "r²SCAN", "starting_structure": "a calculated one from the Materials Project"}, "values": {"host_band_gap_eV": 2.87, "stable_charges": [2, 1, 0], "transition_levels": [{"charges": "+2/+1", "above_valence_band_eV": 0.23, "below_conduction_band_eV": 2.64}, {"charges": "+1/0", "above_valence_band_eV": 0.38, "below_conduction_band_eV": 2.49}]}, "ground_state": {"method": "r²SCAN", "program": "our DFT code", "energy_above_hull_meV_per_atom": 4, "magnetic_order": "none"}, "notes_on_the_results": {"notes": ["As the Fermi level rises through the gap, the defect's charge goes from +2 to +1, then 0. (+2/+1) lies 0.23 eV above the valence-band top and 2.64 eV below the conduction-band bottom. (+1/0) lies 0.38 eV above the valence-band top and 2.49 eV below the conduction-band bottom. No negative state was found to be stable in the gap.", "Counting from the valence-band top, the study from r²SCAN's energies, in the same gap, has (+1/0) at 0.66 eV. That study's energy at a charge of +1 isn't plain r²SCAN's, whose self-interaction tends to spread a carrier. The trapped hole's energy is taken from its orbital, as calculated in the same structure without that carrier.", "At a charge of 0, it has 7 O at 2.20 to 2.58 Å, where In had 7 O at 2.08 to 2.70 Å. At a charge of +1, with one unpaired electron and 82% of the atoms' spin on two O, it has 7 O at 2.16 to 2.50 Å, where In had 6 O at 2.08 to 2.30 Å. At a charge of +2, it has 7 O at 2.19 to 2.48 Å, where In had 6 O at 2.08 to 2.30 Å, and lies 0.3 Å off the site, and two O have formed a bond of 1.58 Å.", "At a charge of +2, HSE06 leaves a force of 1.2 eV/Å, net of any in the perfect cell, on an atom, so that state might gain up to some tenths of an eV by relaxing. With self-interaction taken out, the study in r²SCAN traps a hole 0.66 eV from the valence-band top, at a charge of +1. Methods can differ by half an eV or more on such a carrier, even on one structure.", "The 4f electrons of Gd are held in the core, so any band edge, level or trapping that they would bring is left out. That near the valence-band top, and at so high a charge, (+2/+1) may not lie in the gap at all, given the error of the correction for the cell's size.", "The charge +1 is stable by only 0.07 eV, which is within this method's error, so it may not be stable at all. In the study in r²SCAN, the last hole at a charge of +2 is bound hardly more deeply, if at all, than one that traps itself in the perfect crystal, which gains 0.43 eV with its self-interaction avoided. So it may belong or pass to the host, and that charge may not be stable. HSE06 often makes so wide a gap too narrow, by a few tenths of an eV or, in the widest, by over 2 eV, so levels may lie further from one edge or both than is given, and one just inside the true gap may be missed."]}, "run_times": {"this_property": ["Our DFT code, HSE06 single point with band energies (19 atoms, 54 k-points, bands at 2 k-points): 71 s on 16 vCPUs (AMD EPYC).", "Our DFT code, r²SCAN single point with band energies (19 atoms, 100 k-points, bands at 4 k-points): 13 s on 4 vCPUs (AMD EPYC).", "Our DFT code, r²SCAN DFPT Γ-point phonons, permittivity and Born charges with their ground state (19 atoms, 81 k-points, further k-points of its own for the field's response): 58 s on 16 vCPUs (AMD EPYC).", "pydefect, finite-size charge corrections, 23 runs: 2 to 5 s each on 4 vCPUs (AMD EPYC), summing to 73 s.", "Its runs, timed or not, include those on the perfect crystal, and the semilocal search for the defect's structures."]}}